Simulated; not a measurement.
{"formula": "Ca2Zr7O16", "space_group": "R-3", "property": "vacancy", "of": {"defect": "O vacancy", "site": ["O", "6c", 0, 0, 0.425], "charge": 0}, "method": {"name": "r²SCAN supercell, relaxed in a fixed cell", "program": "dft", "known_error": "In 25 pure metals the vacancy's energy was 0.3 eV from the measured one on average and up to 1.1 eV off, and O's in twelve oxides 0.8 eV and up to 1.9; no alloy or metallic compound was checked, and of magnetic compounds only two oxides, whose O vacancies were 0.3 and 0.9 eV too high."}, "notes": ["It is in a supercell of 100 atoms that repeats every 11.5 Å.", "In the compound the chemical potential of O is at most its element's, and wherever it is lower, the vacancy costs less by as much.", "Only the neutral defect was calculated, though in a crystal with a gap a charged one may cost less.", "An element's sites are numbered in the order in which the structure lists them.", "The remaining notes are on the crystal's structure and ground state.", "The gap in r²SCAN is typically 20 to 30% too narrow, by our tests."], "values": {"formation_energy_with_its_atom_put_in_its_element_eV": 5.91, "the_same_with_no_atom_moved_eV": 6.25, "element_as": "O₂ molecules", "change_of_net_moment_muB": 0.0}, "structure": {"cell": {"a": 6.368, "c": 26.512}, "sites": [["Ca", "6c", 0, 0, 0.3331], ["Zr", "3a", 0, 0, 0], ["Zr", "18f", 0.001, 0.3734, 0.8862], ["O", "6c", 0, 0, 0.2386], ["O", "6c", 0, 0, 0.425], ["O", "18f", 0.0086, 0.2903, 0.9599], ["O", "18f", 0.0142, 0.2906, 0.1361]], "relaxed_in": "r²SCAN", "starting_structure": "a guess, made by putting other elements into another crystal's structure, and relaxing or resizing it with learned potentials"}, "ground_state": {"method": "r²SCAN", "program": "dft", "energy_above_hull_meV_per_atom": 0, "magnetic_order": "none"}, "notes_on_the_results": {"notes": ["Of the sites that DFT relaxed, the cheapest is O2.", "Relaxing moves the nearest atoms: 3 Zr by 0.05 Å inwards; 1 Ca by 0.10 Å outwards.", "The crystal's gap in r²SCAN is 4.43 eV, and the vacancy leaves 2.0 electrons in it, about 2.6 eV above the valence band, and 2.0 empty states in it, about 4.0 eV above the valence band.", "A learned potential (PET-OMat) gave DFT its first guesses, and found no other low minimum by pushing the atoms around this vacancy. DFT also started from the undistorted crystal, and that gave the form that counts. Also relaxed: O1, 0.29 eV higher (its largest move is O's 0.15 Å and its highest filled level lies about 2.8 eV above the valence band); O4, 0.44 eV higher (its largest move is O's 0.10 Å and its highest filled level lies about 2.6 eV above the valence band); O3, 0.83 eV higher (its largest move is Ca's 0.12 Å and its highest filled level lies about 3.2 eV above the valence band); O2 from its first guess, 1.56 eV higher."]}, "run_times": {"this_property": ["The learned potential PET-OMat, relaxations of a supercell with a vacancy (99 atoms, 4 defect positions): 1.7 min on 16 vCPUs (AMD EPYC).", "r²SCAN relaxation in a fixed cell, 7 runs (9 k-points): from 29 s (100 atoms, 5 steps) to 1.8 min (99 atoms, 9 steps) on 16 vCPUs (AMD EPYC), summing to 7.2 min.", "r²SCAN single point, 19 runs (99 atoms): from 20 s (9 k-points) to 2.5 min (9 k-points, spin-polarised) on 16 vCPUs (AMD EPYC), summing to 21 min.", "r²SCAN single point, 2 runs (25 atoms): 13 s (36 k-points) and 15 s (64 k-points) on 4 vCPUs (AMD EPYC).", "Together these used 8.1 vCPU-hours.", "Its runs, timed or not, include those on the perfect crystal, but not any shared ones behind its element's energy."]}}